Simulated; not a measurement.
{"formula": "CsNaOs2O8", "space_group": "P-3m1", "property": "effective masses", "method": {"name": "r²SCAN without spin–orbit coupling or phonons, as the bare bands' conductivity masses, averaged over each edge's carriers at 300 K", "program": "The DFT code and BoltzTraP2 26.3.1"}, "notes": ["A carrier's mass is the harmonic mean over directions.", "The distance to the next band is the least at one k-point, among the states within 0.1 eV of the edge.", "The masses are averaged over magnetic domains.", "Spin–orbit coupling on its heavy atoms can change the masses markedly.", "The moments are held in their order, which a real crystal may have lost at 300 K. Another order, even of nearly the same energy, can halve or double a heavy mass.", "Values are capped at 50 mₑ. A heavier mass is only rough, and the interpolation's noise can make it far too light.", "The remaining notes are on the crystal's structure and ground state.", "The magnetic orders were compared without spin–orbit coupling, which is strong on Os, and can change which is lowest.", "r²SCAN can choose the wrong magnetic order, or give one to a crystal that really has none."], "caution": "Some of these results are doubtful; see the notes after them.", "values": {"electron_mass_mₑ": 13, "electron_masses_by_direction_mₑ": {"in the ab plane": 8.9, "along c": "over 50"}, "electron_density_of_states_mass_mₑ": 11, "effective_density_of_conduction_states_at_300_K_per_cm3": 8.8e+20, "distance_to_the_next_conduction_band_of_its_spin_eV": 0.09, "hole_mass_mₑ": 28, "hole_masses_by_direction_mₑ": {"in the ab plane": 19, "along c": "over 50"}, "hole_density_of_states_mass_mₑ": 15, "effective_density_of_valence_states_at_300_K_per_cm3": 1.5e+21, "distance_to_the_next_valence_band_of_its_spin_eV": 0.0}, "structure": {"cell": {"a": 6.025, "c": 8.108}, "sites": [["Cs", "1a", 0, 0, 0], ["Na", "1b", 0, 0, 0.5], ["Os", "2d", "1/3", "2/3", 0.2513], ["O", "2d", "1/3", "2/3", 0.0362], ["O", "6i", 0.175, 0.825, 0.3182]], "relaxed_in": "r²SCAN", "starting_structure": "a calculated one from the Alexandria database"}, "ground_state": {"method": "r²SCAN", "program": "dft", "energy_above_hull_meV_per_atom": 35, "magnetic_order": "antiferromagnetic", "kind_of_order_is_decided_in_this_method": false}, "notes_on_the_results": {"notes": ["Electrons: 8.90 mₑ in the ab plane and 400 along c, with a harmonic mean of 13.2. Their density-of-states mass, with all bands and valleys, is 10.7 mₑ. At the edge's own wavevector, the next band of its spin lies 0.09 eV higher. Among the states within 0.1 eV of the edge, that vertical distance is no smaller.", "Holes: 19.0 mₑ in the ab plane and 550 along c, with a harmonic mean of 28.1. Their density-of-states mass, with all bands and valleys, is 15.2 mₑ. At the edge's own wavevector, the next band of its spin lies 0.07 eV lower. Among the states within 0.1 eV of the edge, that vertical distance falls to zero.", "The gap of these bands, 0.23 eV, is well under HSE06's, 1.55, but HSE06 can overstate the gaps of such compounds, so either may be the nearer.", "The real crystal may be a metal, without these band edges.", "The magnetic cell is twice as large as the crystal's primitive cell. That folds the bands, so the next band can be the same one, brought from another wavevector.", "The remaining notes are on the crystal's structure and ground state.", "The magnetic order is undecided, since the lowest states are too close to rank with confidence.", "In its magnetic order, a distortion strains the crystal by up to 1.0% and shifts atoms by up to 0.08 Å, which is averaged out in the structure that is given.", "Without a U, the gap in r²SCAN of a compound with moments on an open d shell can be several times too narrow."], "on_the_method": {"known_error": "We have no test on magnets or on bands as narrow as its electrons' and holes', whose masses depend strongly on the functional, and whose real carriers often hop as small polarons."}}, "run_times": {"this_property": ["r²SCAN single point with band energies, 5 runs (24 atoms, 144 k-points, spin-polarised): from 23 s (bands at 1 k-point) to 5.2 min (bands at 320 k-points) on 16 vCPUs (Intel Xeon), summing to 11 min.", "BoltzTraP2, band interpolation and Boltzmann transport (24 atoms, 12 bands, 129 irreducible k-points): 4 s on 4 vCPUs (AMD EPYC).", "Together these used 2.9 vCPU-hours."]}}